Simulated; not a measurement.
{"formula": "Ca4Bi6O13", "space_group": "Amm2", "property": "band gap", "method": {"name": "HSE06, without phonons or spin–orbit coupling, but for the values that name the coupling", "program": "dft", "known_error": "In our tests on 150 semiconductors to which it gave 1 to 4 eV, HSE06 missed the measured gap by 0.3 eV on average, and was up to about 1 eV too narrow in ionic ones."}, "notes": ["Whether the gap is direct is left open, since the calculated cell is nearly 2 copies of a smaller one, whose bands it folds together.", "The change that spin–orbit coupling makes to the gap is from HSE06 made self-consistent with it.", "In our tests on 16 gaps under 4 eV, HSE06 with the coupling was 0.2 eV narrower than measured on average, and it can be 1 eV narrower in an ionic crystal."], "structure": {"cell": {"a": 7.229, "b": 17.476, "c": 5.935}, "sites": [["Ca", "8f", 0.2469, 0.2147, 0], ["Bi", "4c", 0.2722, 0, 0.0705], ["Bi", "4d", 0, 0.1118, 0.5495], ["Bi", "4e", 0.5, 0.1137, 0.5578], ["O", "2a", 0, 0, 0.1677], ["O", "4d", 0, 0.217, 0.7157], ["O", "4e", 0.5, 0.2203, 0.7059], ["O", "8f", 0.2432, 0.1536, 0.3559], ["O", "8f", 0.267, 0.0895, 0.84]], "relaxed_in": "r²SCAN", "starting_structure": "a calculated one from the Alexandria database"}, "values": {"band_gap_eV": 2.9, "gap_type": null, "least_direct_gap_eV": null, "band_gap_with_spin_orbit_eV": 2.79}, "measured": ["Measured: band gap 2.82 eV (powder, diffuse reflectance)."], "ground_state": {"method": "r²SCAN", "program": "dft", "energy_above_hull_meV_per_atom": 4, "band_gap_eV": 2.27, "band_gap_with_spin_orbit_eV": 2.15, "magnetic_order": "none"}, "run_times": {"this_property": ["HSE06 single point with band energies, 2 runs (23 atoms): 30 s (15 k-points, bands at 2 k-points) and 2.4 min (36 k-points, bands at 5 k-points) on 16 vCPUs.", "HSE06+SOC single point with band energies (23 atoms, 15 k-points, bands at 2 k-points): 2.9 min on 32 vCPUs (AMD EPYC).", "Together these used 2.3 vCPU-hours."]}}